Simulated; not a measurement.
{"formula": "SiAs4Se8", "space_group": "F-43m", "property": "surface energy and band edges", "of": {"face": "(3 1 1)", "terminations": ["As, with half a plane of Se at 0.71 Å and As at 1.51 Å beneath it as cut", "half a plane of Se, with Si at 0.36 Å and 2 As at 0.87 Å beneath it as cut"]}, "method": {"name": "r²SCAN+rVV10 on a slab, with HSE06 for the band edges that are marked so", "program": "dft", "known_error": "In our tests on ten faces, ionisation energies were on average 0.4 eV off in HSE06 and 0.8 in r²SCAN, and up to 1.1 and 1.7 too low (MgO), and seven faces' affinities 0.3 and 0.4 eV off on average, and up to 0.9 and 1.2; the surface energy is untested."}, "notes": ["The cut isn't flat, but goes round some atoms.", "The cut breaks 7.1 As–Se (2.89 Å) and 1.0 Si–Se (2.28 Å) bonds per nm², for the two new faces together.", "The slab's two sides differ, so its energy and stress are their means, and any pair of numbers is in the order of the terminations.", "The slab is bare and stoichiometric. A learned potential (PET-OMat) chose its cut and starting positions, from which r²SCAN+rVV10 relaxed it, with its middle held. A reconstruction may have been missed."], "caution": "The crystal's structure or ground state is in some doubt; see the notes after the results.", "structure": {"cell": {"a": 10.911}, "sites": [["Si", "4a", 0, 0, 0], ["As", "16e", 0.3853, 0.3853, 0.3853], ["Se", "16e", 0.1207, 0.1207, 0.1207], ["Se", "16e", 0.6193, 0.6193, 0.6193]], "relaxed_in": "r²SCAN+rVV10", "starting_structure": "a calculated one from the Open Quantum Materials Database", "slab": {"atoms": 78, "thickness_A": 19.7, "surface_cell": {"a": 7.72, "b": 13.36, "gamma": 106.8}}}, "values": {"mean_surface_energy_J_per_m2": 0.3, "ionisation_energy_eV": [5.09, 5.27], "electron_affinity_eV": [4.39, 4.57], "ionisation_energy_hse06_eV": [5.26, 5.45], "electron_affinity_hse06_eV": [4.23, 4.42], "mean_tensile_surface_stress_averaged_over_directions_N_per_m": 0.4, "outer_atoms_move_out_from_slab_middle_A": [{"As": -0.28}, {"Se": -0.04}]}, "ground_state": {"method": "r²SCAN+rVV10", "program": "dft", "energy_above_hull_meV_per_atom": 49, "magnetic_order": "none"}, "notes_on_the_results": {"notes": ["The remaining notes are on the crystal's structure and ground state.", "At its size, the gap in r²SCAN+rVV10 is typically 20 to 40% too narrow, by our tests, and can be under half the real one."]}, "run_times": {"this_property": ["The learned potential PET-OMat, first guess at the structure, which DFT may not use (13 atoms): 7 s on 4 vCPUs (AMD EPYC).", "The learned potential PET-OMat, screening and relaxations of candidate slabs, 3 runs (at most 128 atoms): from 52 s (1 face) to 2.9 min (7 faces) on 16 vCPUs, summing to 6.4 min.", "r²SCAN+rVV10 relaxation in a fixed cell (26 atoms, 9 k-points, cell with vacuum, 6 steps): 41 s on 4 vCPUs (Intel Xeon 6975P-C).", "r²SCAN+rVV10 relaxation in a fixed cell, 4 runs (9 k-points, cell with vacuum): from 24 s (39 atoms, 5 steps) to 3.3 min (78 atoms, 7 steps) on 16 vCPUs (AMD EPYC), summing to 6.4 min.", "r²SCAN+rVV10 single point, 6 runs: from 24 s (26 atoms, 9 k-points, cell with vacuum) to 4.6 min (52 atoms, 16 k-points, cell with vacuum) on 4 vCPUs, summing to 9.5 min.", "r²SCAN+rVV10 single point, 5 runs (cell with vacuum): from 23 s (39 atoms, 16 k-points) to 99 s (78 atoms, 16 k-points) on 16 vCPUs (AMD EPYC), summing to 5.0 min.", "r²SCAN+rVV10 single point with band energies, 2 runs (16 k-points, cell with vacuum): 31 s (39 atoms, bands at 10 k-points) and 4.5 min (78 atoms, bands at 15 k-points) on 16 vCPUs (AMD EPYC).", "r²SCAN+rVV10 single point with band energies (13 atoms, 4×4×4 k-mesh, bands at 1 k-point): 12 s on 4 vCPUs (AMD EPYC).", "HSE06 single point (13 atoms, 4×4×4 k-mesh): 27 s on 16 vCPUs (AMD EPYC).", "HSE06 single point, 2 runs (9 k-points, cell with vacuum): 40 s (26 atoms) and 9.8 min (52 atoms) on 16 vCPUs (AMD EPYC).", "Together these used 9.7 vCPU-hours.", "These runs were for 3 cuts of its faces together."]}}